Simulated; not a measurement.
{"material": "amorphous Si₅₄B₃₆Zn₁₀ oxide", "nominal_atomic_percent": {"B": 13.24, "O": 63.24, "Si": 19.85, "Zn": 3.68}, "how_its_cells_were_made": "The learned potential PET-MAD-S 1.6 cooled 6 melts of about 101 atoms (starting temperature 4100 to 4500 K) at 110 to 120 K/ps, with its pressure corrected to DFT's, to 45% of their starting temperature, and then to 300 K in a few ps. VASP, in r²SCAN+rVV10 without spin, then relaxed each glass's atoms and volume at 0 K. Springs kept the hot anions from pairing. So fast a quench leaves more disorder than a real glass has, and the composition may really crystallise or unmix.", "cells": 6, "density": {"method": "The volume that VASP's r²SCAN+rVV10 gave after the learned potential's quench.", "known_error": "It was 4% from the measured density (root mean square) in 45 oxide glasses and dense films.", "caution": "Some of these results are doubtful; see the notes after them.", "g_per_cm3": 2.35, "notes_on_the_results": {"caution": ["In cell 6, 12% of the volume lies over 2.2 Å from any atom, where another cell of this glass has 4%. Such holes can put the density, the conductivity and the dielectric constants far under a dense film's."]}}, "thermal_conductivity": {"method": "Calculated by the harmonic theory of Allen and Feldman, in r²SCAN+rVV10 without spin, by our plane-wave PAW DFT code. That relaxed each cell's atoms again at its volume, to 0.003 eV/Å, and found its force constants by perturbation theory, at 500 eV and Γ. They were interpolated to 4×4×4 wavevectors, with the long-ranged forces of the Born charges. A mode's diffusivity sums its couplings to the others by the heat flux, and we gave that sum's delta function a Gaussian's standard deviation of 1.6 to 1.7 meV, which is four spacings of the lower half of the modes. The modes have Bose–Einstein statistics, and the structure is frozen at every temperature. Anharmonicity, the long free paths of sound waves, any electrons' heat and a film's interfaces are left out.", "known_error": "It usually reads low, and it failed its check on films. For about 55 bulk oxide glasses at room temperature, it gave a median 0.8 of the measured value, and 0.65 to 1.1 for eight in ten. About a quarter of those were measured as diffusivities, which we multiplied by our own heat capacities. For 19 oxide and nitride films the median was 0.8 too, but that range was 0.5 to 1.6, and it predicted the changes between one laboratory's films no better than assuming none. In–Zn and In–Ga–Zn oxides read 0.45 to 0.75, and no oxide of Hf or Zr could be checked. Other temperatures are nearly unchecked, and the cold values can be much lower still, as Si₃N₄'s was at 100 K.", "numerical_tests": "In tests on three to fourteen oxide cells each, other k-points, a higher cutoff or HSE06 moved the value at 300 K by under 2%. Twice the atoms moved Al₂O₃'s by 2%, and SiO₂'s by −1 ± 8%. VASP's force constants, with our own sum, agreed within 3% in two cells.", "cautions": ["Some of these results are doubtful; see the notes after them."], "at_300_k_w_per_m_k": 0.74, "its_standard_error_over_the_cells": 0.03, "by_cell_at_300_k_w_per_m_k": {"1": 0.709, "2": 0.842, "3": 0.753, "4": 0.768, "5": 0.762, "6": 0.603}, "thermal_diffusivity_at_300_k_mm2_per_s": 0.428, "by_temperature_w_per_m_k": {"100 K": 0.384, "150 K": 0.518, "200 K": 0.613, "250 K": 0.684, "300 K": 0.74, "400 K": 0.819, "500 K": 0.871, "600 K": 0.906}, "notes_on_the_results": {"cautions": ["In cells 2 and 4, some interpolated modes away from Γ are imaginary, and are left out."]}}, "minimum_thermal_conductivity": {"method": "Cahill and Pohl's formula, for comparison, with the speeds of sound from Voigt's averages of VASP's r²SCAN+rVV10 elastic constants. For those a learned potential proposed how the ions follow a strain.", "known_error": "For about 75 oxides and nitrides, the value at 300 K was a median 1.0 times the measured one, and 0.7 to 1.6 for eight in ten. Such cells' Young's moduli average about a fifth under the measured ones, so the speeds are probably a tenth low.", "longitudinal_and_transverse_speeds_km_per_s": [5.13, 2.97], "at_300_k_w_per_m_k": 0.95, "at_high_temperature_w_per_m_k": 1.1}, "thermodynamics": {"method": "Our harmonic sums over the same r²SCAN+rVV10 modes of our DFT code, at constant volume.", "known_error": "They weren't checked against measurements. They leave out anharmonicity, expansion, the glass transition and the configurational entropy.", "heat_capacity_j_per_g_k": {"100 K": 0.283, "150 K": 0.422, "200 K": 0.542, "250 K": 0.645, "300 K": 0.734, "400 K": 0.874, "500 K": 0.973, "600 K": 1.04}, "vibrational_entropy_at_300_k_j_per_k_and_mole_of_atoms": 14.6, "zero_point_energy_mev_per_atom": 110.0}, "vibrations": {"method": "Our sums over the same harmonic r²SCAN+rVV10 modes and Allen–Feldman diffusivities of our DFT code, with the cells pooled. A participation ratio is 1 where all atoms share a mode's energy equally.", "known_error": "They weren't checked against measurements. In four cells of various glasses, VASP's wavenumbers agreed within about 5 cm⁻¹ (root mean square). So small a cell describes the lowest band poorly, and overstates a localised mode's participation ratio.", "columns": ["per cent of the modes", "their mean diffusivity in mm²/s", "per cent of the conductivity at 300 K", "their mean participation ratio at Γ", "per cent of the infrared intensity at Γ, by the Born charges of every cell"], "by_wavenumber_per_cm": {"0 to 100": [8.1, 0.705, 22.8, 0.33, 0.2], "100 to 200": [11.7, 0.576, 26.4, 0.4, 0.5], "200 to 300": [10.1, 0.469, 17.3, 0.41, 0.7], "300 to 400": [10.7, 0.386, 13.3, 0.43, 2.3], "400 to 500": [9.8, 0.302, 8.3, 0.41, 6.2], "500 to 600": [6.3, 0.231, 3.5, 0.33, 3.1], "600 to 700": [7.2, 0.215, 3.0, 0.24, 3.5], "700 to 800": [5.8, 0.275, 2.4, 0.28, 3.4], "800 to 900": [5.1, 0.149, 0.9, 0.2, 5.1], "900 to 1000": [4.5, 0.097, 0.4, 0.13, 8.7], "1000 to 1100": [6.1, 0.161, 0.7, 0.16, 21.1], "1100 to 1200": [5.6, 0.209, 0.6, 0.17, 14.0], "1200 to 1300": [2.3, 0.125, 0.1, 0.09, 7.1], "1300 to 1400": [3.3, 0.191, 0.2, 0.09, 13.0], "1400 to 1500": [2.9, 0.246, 0.1, 0.09, 9.5], "1500 to 1600": [0.5, 0.161, 0.0, 0.05, 1.5], "1600 to 1700": [0.1, 0.04, 0.0, 0.02, 0.2]}}, "dielectric_response": {"method": "Perturbation theory in r²SCAN+rVV10 by our DFT code, on a shifted 2×2×2 mesh, with the ions' part from the harmonic modes at Γ. One soft mode can dominate that part in a cell, so these are medians over every cell.", "known_error": "These weren't themselves checked against measurements. In 356 oxide cells both constants were a median 2% above those of a method in VASP, whose static constant erred by about 25% against measured oxides. That one was 1.6 to 1.8 times too high for five of nine films with much La or Zr, and only 0.4 to 0.6 of the four highest measured constants, those of Nb₂O₅, SrTa₂O₆, LaLuO₃ and a bismuth borate.", "electronic_dielectric_constant": 2.27, "static_dielectric_constant": 4.52, "mean_born_charges_e": {"B": 2.25, "O": -1.61, "Si": 3.24, "Zn": 1.96}}, "run_times": ["r²SCAN+rVV10 relaxation, perturbation theory with a field and Allen–Feldman sums in our DFT code, 6 runs (98 to 103 atoms): 353 to 880 s each on 16 vCPUs (AMD EPYC)."]}